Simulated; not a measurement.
{"formula": "C4H5N5O2", "space_group": "P2_1/c", "property": "electric field gradients and quadrupole couplings", "method": {"name": "r²SCAN+rVV10", "program": "dft", "known_error": "In our tests on 74 crystals, 83 quadrupole couplings of various elements lay typically 10% from the measured ones, and within 25% four times in five, though small ones can be far off."}, "notes": ["The gradients are for atoms at rest. Vzz is the tensor's principal value of largest size. A coupling is the size of eQVzz/h, for the isotope's tabulated quadrupole moment Q (Stone, IAEA, INDC(NDS)-0833, 2021). A site's number counts its element's sites in the structure's order.", "Our tests had no ²H, and no ¹⁴N in a molecule. Where water or a CH₃, NH₃ or NH₄ group turns, a measured coupling is an average, and can be far smaller.", "The remaining notes are on the crystal's structure and ground state.", "In a crystal of molecules, the gap in r²SCAN+rVV10 was typically 35 to 45% narrower than by G₀W₀ in our tests."], "caution": "Some of these results are doubtful; see the notes after them.", "structure": {"cell": {"a": 3.486, "b": 15.933, "c": 11.147, "beta": 97.9}, "sites": [["C", "4e", 0.0361, 0.188, 0.2118], ["C", "4e", 0.0554, 0.1724, 0.3366], ["C", "4e", 0.1421, 0.1354, 0.1201], ["C", "4e", 0.2153, 0.0984, 0.4055], ["H", "4e", 0.0683, 0.1458, 0.5638], ["H", "4e", 0.309, 0.6483, 0.6934], ["H", "4e", 0.3188, 0.0493, 0.5737], ["H", "4e", 0.3833, 0.0583, 0.8938], ["H", "4e", 0.4601, 0.5187, 0.7196], ["O", "4e", 0.369, 0.0419, 0.3518], ["O", "4e", 0.5698, 0.5691, 0.6889], ["N", "4e", 0.0831, 0.7399, 0.113], ["N", "4e", 0.1122, 0.7347, 0.811], ["N", "4e", 0.1754, 0.7079, 0.7038], ["N", "4e", 0.193, 0.0979, 0.5233], ["N", "4e", 0.2303, 0.0908, 0.047]], "relaxed_in": "r²SCAN+rVV10", "starting_structure": "a measured one from the Crystallography Open Database"}, "values": {"sites": {"C1": {"Vzz_1e21_V_per_m2": -0.83, "asymmetry": 0.82}, "C2": {"Vzz_1e21_V_per_m2": -1.34, "asymmetry": 0.79}, "C3": {"Vzz_1e21_V_per_m2": -3.33, "asymmetry": 0.05}, "C4": {"Vzz_1e21_V_per_m2": 3.24, "asymmetry": 0.11}, "H1": {"Vzz_1e21_V_per_m2": 3.32, "asymmetry": 0.16, "isotope": "2H", "quadrupole_coupling_size_MHz": 0.229, "highest_NQR_line_MHz": 0.181}, "H2": {"Vzz_1e21_V_per_m2": 1.6, "asymmetry": 0.29, "isotope": "2H", "quadrupole_coupling_size_MHz": 0.111, "highest_NQR_line_MHz": 0.091}, "H3": {"Vzz_1e21_V_per_m2": 3.13, "asymmetry": 0.16, "isotope": "2H", "quadrupole_coupling_size_MHz": 0.216, "highest_NQR_line_MHz": 0.171}, "H4": {"Vzz_1e21_V_per_m2": 3.76, "asymmetry": 0.11, "isotope": "2H", "quadrupole_coupling_size_MHz": 0.26, "highest_NQR_line_MHz": 0.202}, "H5": {"Vzz_1e21_V_per_m2": 3.77, "asymmetry": 0.11, "isotope": "2H", "quadrupole_coupling_size_MHz": 0.261, "highest_NQR_line_MHz": 0.203}, "O1": {"Vzz_1e21_V_per_m2": -13.6, "asymmetry": 0.57, "isotope": "17O", "quadrupole_coupling_size_MHz": 8.42, "highest_NQR_line_MHz": 2.39}, "O2": {"Vzz_1e21_V_per_m2": -13.3, "asymmetry": 0.82, "isotope": "17O", "quadrupole_coupling_size_MHz": 8.2, "highest_NQR_line_MHz": 2.23}, "N1": {"Vzz_1e21_V_per_m2": -9.62, "asymmetry": 0.32, "Vzz_axis": "at 66° to its shortest bond (to N)", "isotope": "14N", "quadrupole_coupling_size_MHz": 4.75, "highest_NQR_line_MHz": 3.94}, "N2": {"Vzz_1e21_V_per_m2": -9.03, "asymmetry": 0.4, "Vzz_axis": "at 64° to its shortest bond (to N)", "isotope": "14N", "quadrupole_coupling_size_MHz": 4.46, "highest_NQR_line_MHz": 3.79}, "N3": {"Vzz_1e21_V_per_m2": 6.25, "asymmetry": 0.2, "Vzz_axis": "at 90° to the line to its nearest atom, an H", "isotope": "14N", "quadrupole_coupling_size_MHz": 3.09, "highest_NQR_line_MHz": 2.47}, "N4": {"Vzz_1e21_V_per_m2": -5.9, "asymmetry": 0.34, "Vzz_axis": "at 89° to the line to its nearest atom, an H", "isotope": "14N", "quadrupole_coupling_size_MHz": 2.92, "highest_NQR_line_MHz": 2.44}, "N5": {"Vzz_1e21_V_per_m2": -7.64, "asymmetry": 0.11, "Vzz_axis": "towards a neighbouring C", "isotope": "14N", "quadrupole_coupling_size_MHz": 3.77, "highest_NQR_line_MHz": 2.93}}}, "ground_state": {"method": "r²SCAN+rVV10", "program": "dft", "energy_above_hull_meV_per_atom": 227, "magnetic_order": "none"}, "notes_on_the_results": {"notes": ["By Löwdin's projections, N1's p orbital along the axis of Vzz holds 1.55 electrons, and the two across it 1.09 each on average; N2's p orbital along the axis of Vzz holds 1.53 electrons, and the two across it 1.09 each on average; N5's p orbital along the axis of Vzz holds 1.48 electrons, and the two across it 1.11 each on average. These counts move charge from anions to cations, so they compare only between sites with like neighbours, and to about 0.03 electron. In our tests such counts followed large changes of a gradient, but not always those of about 10%.", "Where the asymmetry is near 1, Vzz's sign and axis say little.", "The remaining notes are on the crystal's structure and ground state.", "Its volume ends 9% smaller than in the measured structure from which it began. The calculation leaves out thermal and zero-point expansion."]}, "run_times": {"this_property": ["r²SCAN+rVV10 single point with electric field gradients (64 atoms, 72 k-points): 22 s on 16 vCPUs (AMD EPYC).", "r²SCAN+rVV10 single point (64 atoms, 72 k-points): 56 s on 16 vCPUs (AMD EPYC).", "Together these used 21 vCPU-minutes."]}}